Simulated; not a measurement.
{"formula": "Pd2O3", "space_group": "C2/m", "property": "relaxed structure and formation energy", "method": {"name": "r²SCAN", "program": "dft", "known_error": "On oxides and halides in our tests, it missed measured formation enthalpies by 0.07 eV per atom and volumes by 1% on average. Its competing phases and elements may have used any of our builds. Put on one zero, their energies agreed within 0.13 meV per atom in nine of ten, but about one magnetic run in fifty ended in another state."}, "notes": ["The hull is built from a list of measured and predicted phases of these elements, in the same method. Most of those were relaxed by a learned potential and then loosely by DFT, which in a few left the potential's cell as it was.", "In our tests the cohesive energies of 22 transition metals missed by 0.4 eV per atom on average, and a compound carries its elements' errors in proportion.", "The states at the Fermi level are averaged over about 0.1 eV.", "A label such as Pd1 counts that element's sites, in the structure's order.", "The formation energy is relative to fcc Pd (ferromagnetic in r²SCAN, unlike the real metal; the moments lower that metal by about 10 meV per Pd atom) and O₂ molecules.", "Without a U, r²SCAN can turn an insulating oxide or halide with moments into a metal.", "r²SCAN can give a metal moments that are too large, or that the real one lacks, and can choose the wrong order."], "values": {"formation_energy_eV_per_atom": -0.504, "energy_above_hull_meV_per_atom": 6, "cohesive_energy_eV_per_atom": 3.85, "band_gap_eV": 0.0, "states_at_fermi_level_per_eV_per_atom": 0.15, "unenhanced_sommerfeld_coefficient_mJ_per_K2_per_mol_of_atoms": 0.35, "density_g_per_cm3": 7.64, "volume_Å3_per_atom": 11.33, "magnetic_order": "antiferromagnetic", "kind_of_order_is_decided_in_this_method": true, "net_moment_μB_per_formula_unit": 0.0, "dimensions_of_bonding": 3, "is_polar": false, "nearest_neighbours_Å": {"Pd–O": 1.95}, "neighbours": {"Pd1": "6 O (4 at 1.99 and 2 at 2.02 Å) [PdO₆ octahedron, angles 79 to 101°]", "Pd2": "4 O (2 at 1.95 and 2 at 1.99 Å) and 2 Pd at 3.07 Å [PdO₄ square, angles 84 to 96°]", "Pd3": "6 O at 2.02 to 2.46 Å", "O1": "4 Pd (3 at 2.02 and 1 at 2.46 Å)", "O2": "4 Pd (1 at 1.99, 2 at 2.05 and 1 at 2.29 Å)", "O3": "3 Pd (1 at 1.95 and 2 at 1.99 Å)"}, "lowest_mixture_of_other_formulas": [{"formula": "PdO2", "space_group": "Pnnm", "share_of_atoms": 0.6, "formation_energy_eV_per_atom": -0.449, "structure_is_by_analogy": true}, {"formula": "PdO", "space_group": "P4_2/mmc", "share_of_atoms": 0.4, "formation_energy_eV_per_atom": -0.586, "structure_is_from": "the Materials Project"}], "energy_above_that_mixture_meV_per_atom": -1}, "structure": {"cell": {"a": 11.932, "b": 3.075, "c": 6.32, "beta": 102.12}, "sites": [["Pd", "2a", 0, 0, 0], ["Pd", "2d", 0, 0.5, 0.5], ["Pd", "4i", 0.2486, 0, 0.7432], ["O", "4i", 0.1727, 0, 0.0763], ["O", "4i", 0.3298, 0, 0.4463], ["O", "4i", 0.4761, 0, 0.1852]], "relaxed_in": "r²SCAN", "before_relaxation": {"source": "a calculated one from the Open Quantum Materials Database", "space_group": "C2/m", "cell": {"a": 11.906, "b": 3.122, "c": 6.296, "beta": 101.02}, "sites": [["Pd", "2a", 0, 0, 0], ["Pd", "2d", 0, 0.5, 0.5], ["Pd", "4i", 0.2472, 0, 0.7455], ["O", "4i", 0.1752, 0, 0.0704], ["O", "4i", 0.3281, 0, 0.451], ["O", "4i", 0.4716, 0, 0.184]]}}, "notes_on_the_results": {"notes": ["DFT reaches this structure both by itself and after a learned potential has taken the relaxation's first steps. No distortion of lower symmetry was looked for, except any that an order of spins or orbitals brings, so the crystal may be unstable against one.", "Through its 6 O, Pd1 shares edges with 2 Pd, and corners with 10 Pd (Pd–O–Pd 110 to 126°). Through its 4 O, Pd2 shares corners with 10 Pd (Pd–O–Pd 115 to 126°). Through its 6 O, Pd3 shares edges with 6 Pd, and corners with 6 Pd (Pd–O–Pd 110 to 118°).", "The crystal lies 6 meV per atom above another structure of this formula, one from OQMD in space group Cmmm. That structure has a formation energy of −0.510 eV per atom and 11.4 Å³ per atom, and is listed with 10 atoms in its primitive cell. On its own mesh of k-points, that structure's gap is zero in r²SCAN (a full calculation may find another magnetic order, and a gap that differs by about 1 eV).", "It has no gap, as the valence and conduction bands overlap, by at least 0.22 eV."]}, "run_times": {"relaxation_and_ground_state": ["The learned potential PET-MAD, first guess at the structure, which DFT may not use (10 atoms): 17 s on 4 vCPUs (AMD EPYC).", "r²SCAN single point, 3 runs (10 atoms): from 12 s (270 k-points, light settings) to 15 s (80 k-points, spin-polarised) on 4 vCPUs (AMD EPYC), summing to 41 s.", "r²SCAN single point, 15 runs (spin-polarised): from 8 s (10 atoms, 270 k-points, light settings) to 40 s (40 atoms, 72 k-points, light settings) on 16 vCPUs (AMD EPYC), summing to 3.7 min.", "r²SCAN relaxation, 3 runs (spin-polarised): from 11 s (10 atoms, 144 k-points, 5 steps) to 22 s (10 atoms, 405 k-points, 6 steps) on 16 vCPUs (AMD EPYC), summing to 54 s.", "r²SCAN single point with band energies, 3 runs (20 atoms, 384 k-points, spin-polarised): from 31 s (bands at 15 k-points) to 61 s (bands at 303 k-points) on 16 vCPUs (AMD EPYC), summing to 2.1 min.", "Together these used 1.9 vCPU-hours."]}}